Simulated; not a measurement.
{"formula": "LiLa4AuO8", "space_group": "Cmmm", "property": "Bader charges", "method": {"name": "r²SCAN, with Bader's analysis of the density", "program": "our DFT code", "known_error": "In our tests on over 100 crystals, our DFT code's and VASP's mean charges of an element differed by 0.01 e in the median, and by about 0.3 e at most, in perchlorates, where our DFT code's match a calculation with all the electrons."}, "notes": ["Sites are numbered by element in the order of the structure's list, and are given only where an element's atoms differ by 0.05 e or more.", "A Bader charge is not an oxidation state: in a salt it's usually smaller, and in an alloy it also counts how the atoms share the space.", "Our own script averages the atoms' charges, and gives any maximum of the density on a bond between two like atoms of a non-metal or metalloid to those atoms.", "The values leave out spin–orbit coupling.", "The remaining notes are on the crystal's structure and ground state.", "In our tests on compounds of Rh, Ir, Pd, Pt or Au with oxygen or a halogen, the gap in r²SCAN was typically 30 to 50% narrower than HSE06's, which may itself be too wide."], "values": {"mean_charges_e": {"Li": 0.91, "La": 2.11, "Au": 0.98, "O": -1.29}, "charges_of_unlike_sites_e": {"O1": -1.36, "O2": -1.23}, "mean_basin_volumes_Å3": {"Li": 3.6, "La": 18.2, "Au": 18.0, "O": 14.0}}, "structure": {"cell": {"a": 5.753, "b": 12.485, "c": 5.753}, "sites": [["Li", "2a", 0, 0, 0], ["La", "4i", 0, 0.351, 0], ["La", "4j", 0, 0.1496, 0.5], ["Au", "2c", 0.5, 0, 0.5], ["O", "8m", 0.25, 0.25, 0.2493], ["O", "8o", 0.2525, 0, 0.2526]], "relaxed_in": "r²SCAN", "starting_structure": "a measured one from the Crystallography Open Database"}, "ground_state": {"method": "r²SCAN", "program": "our DFT code", "energy_above_hull_meV_per_atom": 0, "magnetic_order": "none"}, "run_times": {"this_property": ["Our DFT code, r²SCAN single point with Bader charges (14 atoms, 200 k-points): 19 s on 4 vCPUs (AMD EPYC)."]}}